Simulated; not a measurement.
{"formula": "Ba8RhPd5", "space_group": "I-4", "property": "pair of antisites", "of": {"defect": "Pd and Rh on each other's sites", "charge": 0}, "method": {"name": "r²SCAN supercell, relaxed in a fixed cell", "program": "dft", "known_error": "It wasn't checked against measurement; in our tests larger cells changed it by up to 0.52 eV, and may change it by more where the two atoms aren't neighbours or leave their sites."}, "notes": ["Two nearby atoms of unlike elements, from among Ba, Pd and Rh, were exchanged in a supercell of 56 atoms that repeats every 13.7 Å, and all atoms were relaxed in the fixed cell.", "An element's sites are numbered in the order in which the structure lists them."], "structure": {"cell": {"a": 9.717, "c": 9.823}, "sites": [["Ba", "8g", 0.0588, 0.3047, 0.9391], ["Ba", "8g", 0.0637, 0.1855, 0.3097], ["Rh", "2a", 0, 0, 0], ["Pd", "2c", 0, 0.5, 0.25], ["Pd", "8g", 0.1222, 0.2473, 0.624]], "relaxed_in": "r²SCAN", "starting_structure": "a calculated one from the Alexandria database"}, "values": {"energy_to_exchange_two_nearby_atoms_eV": -0.03}, "ground_state": {"method": "r²SCAN", "program": "dft", "energy_above_hull_meV_per_atom": 33, "magnetic_order": "none"}, "notes_on_the_results": {"notes": ["The cheapest pair that stays exchanged is Pd1–Rh (5.44 Å), whose exchange takes −0.03 eV. Since that is below zero, the crystal is lower with some atoms exchanged than in this order.", "The mean distance to the atoms that were nearest to each site goes from 3.17 to 3.04 Å with Rh on Pd1's site (4 Ba) and from 3.07 to 3.20 Å with Pd on Rh's site (4 Ba).", "A learned potential (PET-OMat) gave DFT its first guesses, and found no other low minimum by pushing the atoms around this pair, leaving aside any in which it goes back. Also relaxed: Pd2–Rh (4.56 Å), 0.02 eV higher; Pd2–Rh (4.58 Å), 0.02 eV higher; Ba2–Pd2 (3.61 Å), 1.91 eV higher; Ba2–Rh (3.59 Å), 1.96 eV higher; Ba2–Pd2 (6.29 Å) from a pushed guess, 2.49 eV higher; Ba2–Pd2 (6.31 Å), 2.79 eV higher; Ba2–Pd1 (7.17 Å), 2.80 eV higher; another Ba2–Pd1 (7.17 Å), 2.80 eV higher. Part of that comparison is only on the relaxation's coarser k-points. Ba1–Pd2 (3.17 Å), Ba2–Pd2 (3.54 Å), Ba2–Pd2 (3.20 Å), Ba1–Pd1 (3.64 Å), Ba1–Rh (3.07 Å), Ba2–Pd1 (3.17 Å), Ba2–Pd2 (3.15 Å), Ba1–Pd2 (3.20 Å), Ba1–Pd2 (3.63 Å), Ba1–Rh (6.37 Å), Ba1–Pd2 (3.67 Å), Ba1–Pd1 (5.53 Å), Ba2–Pd2 (5.52 Å), Ba1–Rh (7.19 Å) and another Ba1–Rh (7.19 Å) don't count, since on relaxing one of the two atoms goes back to its own site, or to another site of its element, or a like atom takes the site that it left. Ba2–Pd2 (6.29 Å), which is much dearer, fails a check, so its own energy is unsure. Of the 26 atoms over 5.4 Å away, it moves 10 by more than the 0.5 Å that is allowed. The largest such move is Pd's 1.33 Å, so the supercell may be too small for it, or the crystal unstable. Further pairs were relaxed only with that potential, which can't rule out Ba2–Pd1 (6.72 Å), Ba2–Pd1 (6.32 Å), Ba2–Pd2 (5.58 Å) and 2 more."]}, "run_times": {"this_property": ["The learned potential PET-OMat, relaxations of a supercell with an antisite pair, 2 runs (56 atoms): 39 s (14 defect positions) and 2.1 min (15 defect positions) on 16 vCPUs.", "r²SCAN relaxation in a fixed cell, 26 runs (56 atoms, 2×2×2 k-mesh): from 39 s (3 steps) to 8.3 min (21 steps) on 16 vCPUs, summing to 96 min.", "r²SCAN single point, 51 runs: from 18 s (14 atoms, 300 k-points) to 5.3 min (56 atoms, 2×2×2 k-mesh, spin-polarised) on 16 vCPUs, summing to 2.3 h.", "r²SCAN single point (14 atoms, 32 k-points): 10 s on 4 vCPUs (AMD EPYC).", "Together these used 64 vCPU-hours.", "Its runs, timed or not, include those on the perfect crystal."]}}